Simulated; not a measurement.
{"material": "amorphous Si₇₃Ca₁₅Al₁₂ oxynitride with 69% N", "family": "silicate glasses and oxynitrides", "design": {"base": "Si", "second": "Al", "second_percent": 12, "third": "Ca", "third_percent": 15, "fourth": null, "fourth_percent": 0, "nitrogen": 69}, "nominal_atomic_percent": {"Al": 5.15, "Ca": 6.44, "N": 39.4, "O": 17.7, "Si": 31.32}, "method": "The learned potential PET-MAD-S 1.6 cooled 6 melts of about 99 atoms (starting temperature 3800 to 4200 K) at 83 to 93 K/ps, with its pressure corrected to DFT's, to 45% of their starting temperature, and then to 300 K in a few ps. r²SCAN+rVV10 then relaxed each glass's atoms and volume at 0 K. Springs kept the hot anions from pairing. So fast a quench leaves more disorder than a real glass has, and the composition may really crystallise or unmix. VASP then calculated the cells in r²SCAN+rVV10 at one k-point, without spin. A cell counts as relaxed if no force is over 0.15 eV/Å. A learned potential proposes how the ions follow a strain or a field, and directions in which it slides are pinned. That can leave one cell's modulus a fifth too high. The moduli are Voigt's averages, an upper bound. Neighbours are counted within 1.32 times the cation's usual distance to its three nearest anions, and their means are over the cations. The mean bond length averages each kind of bond's median. The formation energy is from the elements' crystals and molecules, whose runs had their own cutoff and k-meshes, with no correction. The electrons' responses are plain r²SCAN's. The spectrum is of independent electrons on a finer mesh, with the empty bands raised by HSE06's shift. Tauc's line is fitted where α is 30,000 to 200,000 per cm, and no gap is given where it ends well below the cells' lowest transitions. The index is at 633 nm, from ε∞ in a finite field, with that spectrum's dispersion.", "check_against_measurements": {"summary": "Against measurements on dense films and bulk glasses of oxides and oxynitrides, this method's mean error, and its root-mean-square error in a change, were: density 1% low and 5% (45 cases); Young's modulus 18% low and 21% (29 cases); index 1% high and 3% (34 cases); dielectric constant κ 3% low and 37% (76 cases); Tauc gap 13% low and 23% (31 cases, and 1 with no value). Over amorphous materials of all sorts, they were 1% high and 2% for 50 bond lengths, and 1% high and 13% for 53 coordination numbers. No formation energy or thermal conductivity was compared.", "properties": {"density": {"bar": "met", "least_change_taken_as_resolved": "12%"}, "Young's modulus": {"bar": "missed, with an error in a change of 21% (23% among films), against a bar of 11% and 64% for predicting no change", "least_change_taken_as_resolved": "26%"}, "refractive index": {"bar": "missed, with an error in a change of 4.1% among films, against a bar of 3.5% and 19% for predicting no change", "least_change_taken_as_resolved": "7%"}, "dielectric constant κ": {"bar": "missed, with an error in a change of 37% (45% among films), against a bar of 15% and 90% for predicting no change", "least_change_taken_as_resolved": "45%"}, "Tauc gap": {"bar": "missed, with an error in a change of 23%, against a bar of 9% and 39% for predicting no change", "least_change_taken_as_resolved": "26%"}, "mean bond length": {"bar": "missed, with an error in a change of 2.7% among films, against a bar of 2% and 22% for predicting no change", "least_change_taken_as_resolved": "4%"}, "mean coordination number": {"bar": "missed, with an error in a change of 13% (15% among films), against a bar of 10% and 69% for predicting no change", "least_change_taken_as_resolved": "17%"}}}, "density_g_per_cm3": {"mean": 2.898, "standard_error": 0.028, "cells": 6}, "youngs_modulus_gpa": {"mean": 168.761, "standard_error": 6.415, "cells": 6}, "refractive_index": {"mean": 1.899, "standard_error": 0.008, "cells": 4}, "static_dielectric_constant": {"mean": 8.833, "standard_error": 0.361, "cells": 4}, "tauc_gap_ev": {"mean": 4.762, "standard_error": 0.05, "cells": 4}, "mean_coordination": {"mean": 4.294, "standard_error": 0.031, "cells": 6}, "mean_bond_length_angstrom": {"mean": 1.89, "standard_error": 0.01, "cells": 6}, "formation_energy_ev_per_atom": {"mean": -1.73, "standard_error": 0.008, "cells": 6}, "reuss_lower_bound_on_youngs_modulus_gpa": 159.484, "neighbours": {"Al": {"N": {"number": 2.8, "median_distance_angstrom": 1.863}, "O": {"number": 1.267, "median_distance_angstrom": 1.809}}, "Ca": {"N": {"number": 3.718, "median_distance_angstrom": 2.529}, "O": {"number": 2.256, "median_distance_angstrom": 2.372}}, "N": {"Al": {"number": 0.359, "median_distance_angstrom": 1.863}, "Ca": {"number": 0.62, "median_distance_angstrom": 2.529}, "Si": {"number": 2.449, "median_distance_angstrom": 1.733}}, "O": {"Al": {"number": 0.362, "median_distance_angstrom": 1.809}, "Ca": {"number": 0.838, "median_distance_angstrom": 2.372}, "Si": {"number": 1.59, "median_distance_angstrom": 1.652}}, "Si": {"N": {"number": 3.081, "median_distance_angstrom": 1.733}, "O": {"number": 0.898, "median_distance_angstrom": 1.652}}}, "spectrum": {"note": "Near and below the gap it includes the defect states that so fast a quench leaves.", "photon_energy_ev": [3.8, 4.3, 4.8, 5.3, 5.8, 6.3, 6.8, 7.3, 7.8], "epsilon_2": [0.0, 0.017, 0.08, 0.184, 0.447, 0.915, 1.46, 2.044, 2.64]}, "notes_on_the_results": {"remarks": ["HSE06's highest filled and lowest empty levels at Γ, which may be a defect's, lie 4.10, 4.11, 3.99, 4.06 eV apart in the cells. It puts the six levels on each side of the gap 0.95 eV further apart, on average, than r²SCAN does.", "Tauc's line is fitted to the cells' mean r²SCAN spectrum of independent electrons, raised by that much, where α is 30,000 to 200,000 cm⁻¹. α first reaches 10,000 cm⁻¹ at 4.85 eV and 100,000 cm⁻¹ at 6.15 eV.", "The cells' own indices are 1.890, 1.890, 1.923, 1.895, and those cells' mean density is 2.909 g/cm³."]}, "run_times": ["melt and quench on the learned potential PET-MAD-S 1.6 (with VASP's single points, to correct its pressure), 6 runs (98 to 100 atoms): 5,973 to 8,558 s each on 4 vCPUs (AMD EPYC).", "r²SCAN+rVV10 relaxation in VASP, 6 runs (98 to 100 atoms): 262 to 1,147 s each on 16 vCPUs (AMD EPYC, Intel Xeon).", "r²SCAN response to a field in VASP, 4 runs (98 to 100 atoms): 776 to 1,429 s each on 16 vCPUs (AMD EPYC, Intel Xeon).", "r²SCAN+rVV10 force constants in VASP, 4 runs (98 to 100 atoms): 511 to 757 s each on 16 vCPUs (AMD EPYC).", "r²SCAN+rVV10 elastic constants in VASP, 6 runs (98 to 100 atoms): 578 to 1,106 s each on 16 vCPUs (AMD EPYC, Intel Xeon).", "HSE06 levels in VASP, 4 runs (98 to 100 atoms): 126 to 165 s each on 16 vCPUs (AMD EPYC, Intel Xeon).", "r²SCAN optical spectrum in VASP, 4 runs (98 to 100 atoms): 466 to 779 s each on 16 vCPUs (AMD EPYC, Intel Xeon)."]}